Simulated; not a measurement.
{"formula": "K4CdBr6", "space_group": "R-3c", "property": "Seebeck coefficient against doping and temperature", "of": {"carriers": "holes"}, "method": {"name": "Boltzmann equation at a constant relaxation time, on r²SCAN's bands with spin–orbit coupling and without rVV10", "program": "The DFT code and BoltzTraP2 26.3.1", "known_error": "In our only tests with gaps over 1 eV in r²SCAN, on three oxides and TiCoSb, whose gaps reach 2.2 eV, it fell short of all 14 measured coefficients, typically by a third. Our checks add no k-points between the lines that a note describes, so a value can occasionally be off by several times what they show, above all where many bands cross near an edge, as in a supercell."}, "notes": ["Each mass is that of one parabolic band with as many holes and the same conductivity or Seebeck coefficient.", "The values without an axis are for grains of all orientations side by side.", "While one sign of carrier conducts, the coefficient depends on how the relaxation time changes with energy, and not on its length. The second set of values has scattering in proportion to the density of states, which in doped crystals missed measurements by more, nearly always falling short, and sometimes had the wrong sign.", "Doping only moves the Fermi level in the static crystal's bands, which is crude at 10²¹ per cm³. Phonon drag and polarons are left out, and whether the crystal can be so doped or so heated isn't calculated.", "The remaining notes are on the crystal's structure and ground state.", "The gap of a halide in r²SCAN+rVV10 is typically 25 to 35% too narrow, by our tests."], "caution": "Some of these results are doubtful; see the notes after them.", "values": {"net_doping_per_cm3": [1e+18, 1e+19, 1e+20, 1e+21], "seebeck_coefficient_microvolt_per_K": {"300 K": [736, 538, 340, 150], "600 K": [797, 599, 400, 203], "900 K": [829, 631, 432, 234]}, "seebeck_coefficient_with_scattering_by_density_of_states_microvolt_per_K": {"300 K": [706, 508, 311, 133], "600 K": [786, 588, 390, 195], "900 K": [825, 626, 428, 231]}, "seebeck_coefficient_by_axis_microvolt_per_K": {"a": {"300 K": [null, null, null, null], "600 K": [null, null, null, null], "900 K": [830, 632, 434, 235]}, "c": {"300 K": [746, 548, 350, 159], "600 K": [797, 599, 400, 201], "900 K": [825, 626, 428, 228]}}, "conductivity_over_relaxation_time_1e18_per_ohm_m_s": {"300 K": [0.0038, 0.038, 0.37, 3.0], "600 K": [0.0023, 0.023, 0.23, 2.1], "900 K": [0.0018, 0.018, 0.18, 1.6]}, "conductivity_over_relaxation_time_by_axis_1e18_per_ohm_m_s": {"a": {"300 K": [null, null, null, null], "600 K": [null, null, null, null], "900 K": [0.002, 0.02, 0.2, 1.9]}, "c": {"300 K": [0.0026, 0.026, 0.26, 2.2], "600 K": [0.0017, 0.017, 0.17, 1.6], "900 K": [0.0013, 0.013, 0.13, 1.2]}}, "fermi_level_below_the_valence_band_top_eV": {"300 K": [-0.17, -0.11, -0.05, 0.01], "600 K": [-0.4, -0.28, -0.16, -0.03], "900 K": [-0.63, -0.46, -0.28, -0.09]}, "conductivity_mass_in_electron_masses": {"300 K": [7.5, 7.5, 7.7, 9.3], "600 K": [12, 12, 12, 13], "900 K": [16, 16, 16, 17]}, "seebeck_mass_in_electron_masses": {"300 K": [6.5, 6.5, 6.5, 6.1], "600 K": [5.3, 5.3, 5.2, 4.9], "900 K": [4.5, 4.5, 4.5, 4.3]}, "highest_power_factor_over_relaxation_time_1e10_W_per_m_K2_s": {"300 K": 7.1, "600 K": 8.7, "900 K": 9.0}, "doping_at_that_power_factor_per_cm3": {"300 K": 7e+20, "600 K": 1e+21, "900 K": 1e+21}, "seebeck_coefficient_at_that_power_factor_microvolt_per_K": {"300 K": 183, "600 K": 203, "900 K": 234}, "gap_of_these_bands_eV": 3.89}, "structure": {"cell": {"a": 12.6, "c": 15.493}, "sites": [["K", "6a", 0, 0, 0.25], ["K", "18e", 0.3823, 0, 0.25], ["Cd", "6b", 0, 0, 0], ["Br", "36f", 0.0344, 0.1955, 0.396]], "relaxed_in": "r²SCAN+rVV10", "starting_structure": "a calculated one from the Materials Cloud three-dimensional crystals database, as copied in the data set Massive Atomic Diversity"}, "ground_state": {"method": "r²SCAN+rVV10", "program": "dft", "energy_above_hull_meV_per_atom": 0, "magnetic_order": "none"}, "notes_on_the_results": {"notes": ["The holes are so heavy that they may hop rather than move in bands, which the calculation assumes.", "The bands have a gap of 3.89 eV, against a gap of 3.94 eV without spin–orbit coupling.", "Within 0.3 eV of their top, the valence bands have maxima at the zone-boundary point k = (0, 0.5, 1) (one valley), at the zone-boundary point k = (0, 0, 1.5) (one valley, shared by 2 bands, 0.06 eV lower), at Γ (one valley, 0.11 eV lower), at Γ (one valley, 0.19 eV lower) and further off at other points. Here k is in the reciprocal axes of the conventional cell. Valleys with a barrier of under 15 meV between them count as one. Where two bands cross, the interpolation can make the crossing look like a valley.", "The sums count the calculated bands' states within 1.2 eV of the band edges, with BoltzTraP2's limit on the Fermi function's argument (fd._FD_XMAX) set to 60. For the second set, our script finds the mean squared velocity at each energy in bins of 0.005 meV, on up to eight randomly shifted k-meshes.", "BoltzTraP2 interpolated the bands from 231 k-points that symmetry leaves distinct, and misses further points near the edges by about 1 meV. The crystal's lattice planes lie up to 8.9 Å apart, so each k-point near a band edge was put on a line of 12 across the zone, at right angles to those planes. As a check, the sums were repeated with lines of half as many, with other random shifts. That changes the given tables of Seebeck coefficients and conductivities by 5% or less, with a coefficient's size taken as at least 86 μV/K and at most 500. Any that it changes by over 5%, or doesn't give, is null, as is an axis's coefficient wherever its conductivity is. So is any mass or power factor that rests on one, or itself changes by over 10%, or whose best doping isn't settled.", "The highest power factor is sought among the dopings of 10¹⁷ to 10²¹ per cm³ that give the coefficient the carriers' own sign, and leave the Fermi level within 0.5 eV of the gap. At 600 and 900 K it is still rising at one of those limits."]}, "run_times": {"this_property": ["r²SCAN single point, 2 runs (22 atoms): 16 s (3×3×3 k-mesh) and 21 s (54 k-points) on 4 vCPUs (AMD EPYC).", "r²SCAN single point with band energies (22 atoms, 3×3×3 k-mesh, bands at 28 k-points): 13 s on 16 vCPUs (AMD EPYC).", "r²SCAN single point with band energies (22 atoms, 3×3×3 k-mesh, bands at 9 k-points): 19 s on 4 vCPUs (AMD EPYC).", "r²SCAN+SOC single point with band energies, 3 runs (22 atoms, 3×3×3 k-mesh): from 23 s (bands at 22 k-points) to 50 s (bands at 59 k-points) on 16 vCPUs, summing to 1.9 min.", "r²SCAN+SOC single point with band energies (22 atoms, 3×3×3 k-mesh, bands at 184 k-points): 3.6 min on 16 vCPUs (Intel Xeon).", "BoltzTraP2, band interpolation and Boltzmann transport, 2 runs (22 atoms, 25 bands): 17 s (155 irreducible k-points) and 19 s (231 irreducible k-points) on 4 vCPUs (AMD EPYC).", "BoltzTraP2, band interpolation and search for valleys (22 atoms, 25 bands, 53 irreducible k-points): 2 s on 4 vCPUs (AMD EPYC).", "Together these used 98 vCPU-minutes."]}}